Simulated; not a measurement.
{"formula": "CsIO3", "space_group": "Pmn2_1", "property": "Bader charges", "method": {"name": "r²SCAN, with Bader's analysis of the density", "program": "our DFT code", "known_error": "In our tests on over 100 crystals, our DFT code's and VASP's mean charges of an element differed by 0.01 e in the median, and by about 0.3 e at most, in perchlorates, where our DFT code's match a calculation with all the electrons."}, "notes": ["A Bader charge is not an oxidation state: in a salt it's usually smaller, and in an alloy it also counts how the atoms share the space.", "Our own script averages the atoms' charges, and gives any maximum of the density on a bond between two like atoms of a non-metal or metalloid to those atoms.", "The values leave out spin–orbit coupling.", "The remaining notes are on the crystal's structure and ground state.", "The gap in r²SCAN is typically 20 to 30% too narrow, by our tests."], "structure": {"cell": {"a": 6.644, "b": 4.676, "c": 6.636}, "sites": [["Cs", "2a", 0, 0.0041, 0], ["I", "2a", 0, 0.522, 0.4829], ["O", "2a", 0, 0.9066, 0.5185], ["O", "4b", 0.2095, 0.4865, 0.3095]], "relaxed_in": "r²SCAN", "starting_structure": "a calculated one from the Materials Project"}, "values": {"mean_charges_e": {"Cs": 0.89, "I": 2.63, "O": -1.17}, "mean_basin_volumes_Å3": {"Cs": 34.3, "I": 17.1, "O": 17.2}}, "ground_state": {"method": "r²SCAN", "program": "our DFT code", "energy_above_hull_meV_per_atom": 0, "magnetic_order": "none"}, "run_times": {"this_property": ["Our DFT code, r²SCAN single point with Bader charges (10 atoms, 200 k-points): 24 s on 4 vCPUs (AMD EPYC)."]}}